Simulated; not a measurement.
{"formula": "HgIn2Te4", "space_group": "I-42m", "property": "an insulator's quasiparticle gap, as photoemission measures it", "method": {"name": "G₀W₀, starting from the crystal as relaxed in r²SCAN+rVV10", "program": "dft", "settings": {"start": "HSE06"}, "as_run": ["G₀W₀ from HSE06, by the DFT code, on the structure that r²SCAN+rVV10 relaxed in the DFT code, with the screening's full dependence on frequency and without spin–orbit coupling or phonons."], "by_quantity": ["band gap, least direct gap: G₀W₀ from HSE06"], "in_general": "One step of many-body perturbation theory corrects a starting functional's band edges for screened exchange and correlation. Excitons, phonons and spin–orbit coupling, which usually lower absorption edges, are left out. Started from r²SCAN it averaged 0.1 eV above 24 simple solids' measured gaps, and started from HSE06 0.3, scattering by 0.2. From r²SCAN, shallow filled d levels left gaps too narrow, by 1.4 eV in CuCl and 0.5 in ZnO, probably partly because our basis is incomplete. The DFT code calculates the quasiparticle levels. Our own scripts extrapolate them in plane waves and k-points, interpolate the corrections onto the crystal's denser bands, and for heavy atoms may estimate spin–orbit coupling from its effect in r²SCAN.", "caveats": ["Two orderings of Hg and In have been reported. This is the one in I-42m, and the one in I-4 is calculated apart."]}, "notes": ["G₀W₀ from HSE06, by the DFT code, on the structure that r²SCAN+rVV10 relaxed in the DFT code, with the screening's full dependence on frequency and without spin–orbit coupling or phonons."], "structure": {"cell": {"a": 6.217, "c": 12.663}, "sites": [["Hg", "2a", 0, 0, 0], ["In", "4d", 0, 0.5, 0.25], ["Te", "8i", 0.2794, 0.2794, 0.1131]], "relaxed_in": "r²SCAN+rVV10", "starting_structure": "a guess, made by ordering Hg and In as in a defect stannite, in the cell of an entry of the Crystallography Open Database"}, "values": {"band_gap_by_G₀W₀_from_HSE06_in_eV": 1.46, "least_direct_gap_by_G₀W₀_from_HSE06_in_eV": 1.46, "excess_of_the_least_direct_gap_over_the_band_gap_by_G₀W₀_from_HSE06_in_eV": 0}, "notes_on_the_results": {"notes": ["Band gap by G₀W₀: 1.46 eV, direct, at Γ.", "In HSE06, G₀W₀'s two edge states lie 1.20 eV apart. With bare exact exchange in place of HSE06's exchange and correlation they would lie 5.7 eV apart, so screening takes back 4.3 eV. The quasiparticles' weights Z are 0.78 at the top and 0.80 at the bottom.", "Convergence: 64 k-points, with the screening and the empty bands cut off at 100 eV, give an unconverged 1.42 eV. Extrapolating the mesh, from 32 and 64 points, changes that by +0.02 eV. Extrapolating the basis, by runs with harder PAW files and cutoffs of up to 260 eV on a coarser mesh, from r²SCAN, and by a remainder that is fitted to higher cutoffs in small cells, changes it by +0.03 eV. The numerical error is about ±0.06 eV, mostly from the basis.", "Spin–orbit coupling narrows r²SCAN's gap by 0.26 eV."], "on_the_method": {"caveats": ["The numerical error is about ±0.06 eV, mostly from the basis."], "uncertainty_of_the_calculation": {"band gap": "0.06 eV"}}}, "run_times": {"this_calculation": ["G₀W₀@HSE06 quasiparticle energies with their ground state, 2 runs (7 atoms, 611 bands, 100 eV screening cutoff): 6.0 min (32 k-points) and 13 min (4×4×4 k-mesh) on 16 vCPUs.", "G₀W₀@r²SCAN quasiparticle energies with their ground state, 3 runs (7 atoms, 4 k-points): from 1.7 min (611 bands, 100 eV screening cutoff) to 5.3 min (1,241 bands, 165 eV screening cutoff) on 4 vCPUs, summing to 9.5 min.", "G₀W₀@r²SCAN quasiparticle energies with their ground state (7 atoms, 4 k-points, 2,392 bands, 260 eV screening cutoff): 7.8 min on 16 vCPUs (Intel Xeon).", "r²SCAN+rVV10 single point with band energies (7 atoms, 5×5×5 k-mesh, bands at 8 k-points): 25 s on 4 vCPUs (AMD EPYC).", "r²SCAN single point, 2 runs (7 atoms): 10 s (36 k-points) and 23 s (147 k-points) on 4 vCPUs.", "r²SCAN single point with band energies, 5 runs (7 atoms, 5×5×5 k-mesh): from 8 s (bands at 1 k-point) to 53 s (bands at 61 k-points) on 4 vCPUs, summing to 2.3 min.", "r²SCAN+SOC single point with band energies (7 atoms, 75 k-points, with a search for the band edges over many further k-points): 47 s on 16 vCPUs (AMD EPYC).", "Together these used 8.2 vCPU-hours."]}}